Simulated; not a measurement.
{"formula": "CaIn2Ga2", "space_group": "I4/mmm", "property": "Bader charges", "method": {"name": "r²SCAN, with Bader's analysis of the density", "program": "our DFT code", "known_error": "In our tests on over 100 crystals, our DFT code's and VASP's mean charges of an element differed by 0.01 e in the median, and by about 0.3 e at most, in perchlorates, where our DFT code's match a calculation with all the electrons."}, "notes": ["A Bader charge is not an oxidation state: in a salt it's usually smaller, and in an alloy it also counts how the atoms share the space.", "Our own script averages the atoms' charges, and gives any maximum of the density on a bond between two like atoms of a non-metal or metalloid to those atoms.", "Electrons between the atoms, as in an electride, count as an atom's unless the density has a maximum there."], "values": {"mean_charges_e": {"Ca": 1.42, "In": -0.16, "Ga": -0.55}, "mean_basin_volumes_Å3": {"Ca": 16.4, "In": 26.5, "Ga": 24.6}}, "structure": {"cell": {"a": 4.595, "c": 11.231}, "sites": [["Ca", "2a", 0, 0, 0], ["In", "4d", 0, 0.5, 0.25], ["Ga", "4e", 0, 0, 0.392]], "relaxed_in": "r²SCAN", "starting_structure": "a calculated one from the Alexandria database"}, "ground_state": {"method": "r²SCAN", "program": "our DFT code", "energy_above_hull_meV_per_atom": 40, "magnetic_order": "none"}, "run_times": {"this_property": ["Our DFT code, r²SCAN single point with Bader charges (5 atoms, 864 k-points): 20 s on 4 vCPUs (Intel Xeon)."]}}